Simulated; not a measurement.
{"step": "cyclo[C(CHCH)CHCHCHCH]* → cyclo[C(CHC)CHCHCHCH]* + H*", "face": "RuAl(100)", "about": "Part of a network of reactions for the thermal atomic layer deposition of RuAl on itself. The slab was cut from the crystal at rev-vdW-DF2's lattice (a = 2.993 Å), and is 8.8 Å thick, with its lowest 57% of atoms held and Al outermost. In rev-vdW-DF2 it had the lowest surface energy of 8 endings of 5 low-index faces that aren't polar, each in its smallest cell, at chemical potentials midway between those of the film's equilibria with its two neighbouring solids. In rev-vdW-DF2's tests of this slab with Cl, CO and an adatom, a finer k-mesh than the energies' moved an energy of adsorption by up to 0.02 eV (0.9%), a wider cell (where the site was the same) by 0.02 eV (0.9%), and more held layers by 0.02 eV (1.2%), where the percentages are of those energies' mean size.", "method": "Plane-wave PAW DFT in our DFT code. rev-vdW-DF2 made the structures and vibrations, from starts that learned potentials proposed, and r²SCAN+rVV10, optB88-vdW and RPBE are single points on those structures. optB88-vdW is close kin to rev-vdW-DF2, so their agreement shows little, and RPBE has no dispersion, so it binds large fragments too weakly. A star marks what is adsorbed. Each fragment is alone in its cell on a clean face, where a film that grows is crowded and rough. Energies are electronic, with no zero-point energy unless they say so. The slab is Al48Ru36, with its lowest 48 atoms held, in a cell of 1.07 nm² by 25 Å, with a dipole correction. Its k-mesh is 2×2 shifted for structures and 3×3 for energies, which are extrapolated from a Gaussian smearing of 0.2 eV. Each energy had a search for lower electronic states. rev-vdW-DF2's also tested for a magnet, and the other methods have spin only where it found one. Wavenumbers are with the slab held still, so by the reduced mass the stretch of a bond to one of its atoms is too low, by up to about half where that atom is much the lighter. Reactants and products are each at their lowest found, and apart, from runs that aren't among those timed here. Atoms count as bonded within 1.22 times the sum of their covalent radii plus 0.1 Å, and hollows of different stacking aren't told apart.", "search": "The learned potential PET-MAD began 18 scans and 40 guesses with the bonds half made, and refined the lowest, which it also tried at 24 other places. Another learned potential climbed from 32 copies of the lowest tops. DFT tried 1 of the lowest paths, and a lower one may exist. Moves between sites and conformers are taken to be faster than the step. One calculator jumped between all these structures, which is the likely cause of any warning on its trajectory's energy.", "known_errors": ["Against 15 barriers of small molecules on Ru, Rh, Ir and NiAl, derived from measurements (three are those of functionals that match molecular beams, one of them RPBE), the mean absolute error was 0.41 eV (46% of the mean size) in rev-vdW-DF2, 0.50 (55%) in r²SCAN+rVV10, 0.35 (39%) in optB88-vdW and 0.16 (18%) in RPBE. On average rev-vdW-DF2 put the 7 from the gas 0.56 eV (77%) too low, the 5 splittings on the surface 0.29 eV (31%) too low and the 3 recombinations 0.28 eV (22%) too high. In rev-vdW-DF2, 29 differences between them of over 0.2 eV (0.87 on average) were 58% off, and 86% had the right sign. So rev-vdW-DF2 missed our pass mark (0.2 eV and 25%, with differences under 50% off and 85% right in sign). RPBE met it. Trends between faces are barely tested. No measured case had a halogen, a precursor or a large ligand, or was on Mo or a silicide.", "A random 162 steps were searched again on PET-MAD alone, about three times as hard and from another seed. In rev-vdW-DF2 its top was over 0.1 eV lower (about 14% of a typical barrier) in 24, and that much higher in 11. Only 10 of the lower ones were converged saddles that lead to the products, and those were at most 0.5 eV lower.", "As a test of the program alone, VASP made r²SCAN+rVV10 single points on the same structures for 1099 steps of smaller fragments without spin. Its barriers differed from our DFT code's by a mean 0.004 eV (0.6% of their mean size), and by at most 0.03."], "outcome": "The top is a saddle that was converged on DFT's forces, with a negative curvature along its mode. DFT relaxations from its two sides gave the structures before and after it. Those could stop at 0.05 eV/Å, so either may be a shelf and no true minimum.", "top_above_the_reactants_eV": {"rev-vdW-DF2": 1.01, "r²SCAN+rVV10": 1.06, "optB88-vdW": 1.07, "RPBE": 1.23, "range": "0.22 eV, 20% of their mean size (0.06 eV without RPBE)"}, "reaction_energy_eV": {"rev-vdW-DF2": 0.78, "r²SCAN+rVV10": 0.87, "optB88-vdW": 0.79, "RPBE": 0.91, "range": "0.13 eV, 16% of their mean size (0.09 eV without RPBE)", "signs": "agree"}, "rates": {"about": "By transition-state theory, at kT/h over the highest in free energy of the top and the two sides, with no tunnelling, diffusion or count of equivalent paths. Where two fragments meet, a constant is per site, and is to be multiplied by both coverages. The adsorbate's atoms vibrate harmonically on a rigid slab, with imaginary modes and those under 50 cm⁻¹ raised to that, which understates the entropy of what is loosely bound.", "°C": [200, 300, 400], "forward": {"rev-vdW-DF2_zero_point_change_to_the_top_eV": -0.17, "rev-vdW-DF2_prefactor_over_the_top_at_300_°C_per_s": "2.7e+12", "log10_rate_constant_per_s": {"rev-vdW-DF2": [3.5, 5.1, 6.3], "r²SCAN+rVV10": [3.0, 4.7, 5.9], "optB88-vdW": [2.8, 4.6, 5.8], "RPBE": [1.1, 3.1, 4.5], "range": [2.4, 2.0, 1.8], "range_without_RPBE": [0.7, 0.5, 0.5]}}, "backward": {"rev-vdW-DF2_zero_point_change_to_the_top_eV": -0.04, "rev-vdW-DF2_prefactor_over_the_top_at_300_°C_per_s": "3.4e+12", "log10_rate_constant_per_s": {"rev-vdW-DF2": [10.6, 10.9, 11.2], "r²SCAN+rVV10": [10.9, 11.2, 11.4], "optB88-vdW": [10.0, 10.4, 10.8], "RPBE": [9.4, 10.0, 10.4], "range": [1.5, 1.2, 1.0], "range_without_RPBE": [0.9, 0.8, 0.6]}}}, "in_rev-vdW-DF2": {"apart": {"cyclo[C(CHCH)CHCHCHCH]*": "C to 2 Al; C to 1 Al (×2)", "cyclo[C(CHC)CHCHCHCH]*": "C to 2 Al and 1 Ru; C to 1 Al (×2)", "H*": "H to 1 Al"}, "along_the_path": {"before": {"eV_against_the_top_on_the_structures_mesh": -0.77, "parting_C1–H2_Å": 1.11, "bonded": "C to 2 Al; C to 1 Al (×3)"}, "top": {"eV_against_the_top_on_the_structures_mesh": 0.0, "parting_C1–H2_Å": 1.82, "bonded": "C to 3 Al and 1 Ru; H to 1 Al; C to 1 Al (×3)"}, "after": {"eV_against_the_top_on_the_structures_mesh": -0.27, "parting_C1–H2_Å": 2.8, "bonded": "C to 2 Al and 1 Ru; H to 1 Al; C to 1 Al (×2)"}}, "at_the_top": {"bonds_to_the_slab_Å": {"C1–Al(s)": [1.97, 2.29, 2.44], "C1–Ru(s)": [2.27], "H2–Al(s)": [1.68], "C3–Al(s)": [2.16], "C6–Al(s)": [2.15], "C8–Al(s)": [2.38]}, "own_bonds_Å": {"C1–C3": 1.44, "C3–C5": 1.46, "C5–C6": 1.44, "C6–C8": 1.47, "C8–C10": 1.42, "C5–C12": 1.42, "C10–C12": 1.41}, "bader_charge_e": -2.83, "bader_charges_e": {"C1": -1.03, "C3": -0.36, "C5": -0.04, "C6": -0.46, "C8": -0.34, "C10": -0.07, "C12": -0.12}, "work_function_eV": {"clean": 3.36, "with_it": 3.78}, "d_band_centre_of_the_bonded_atoms_when_clean_eV": -1.24, "largest_move_of_a_slab_atom_Å": 0.22, "wavenumbers_cm-1": "702i 78 129 152 194 234 281 351 390 507 551 574 597 623 663 716 735 746 786 824 862 919 962 1036 1056 1132 1167 1183 1280 1328 1352 1405 1424 1552 2953 3025 3083 3092 3110", "structure_Å": "C1 0.00 0.00 1.04; H2 -0.02 1.67 1.77; C3 0.60 -0.91 1.98; H4 -0.07 -1.45 2.67; C5 2.01 -0.96 2.35; C6 2.93 0.12 2.14; H7 2.67 1.14 2.44; C8 4.28 -0.44 2.36; H9 5.16 0.17 2.60; C10 4.11 -1.78 2.77; H11 4.92 -2.46 3.02; C12 2.75 -2.12 2.73; H13 2.32 -3.10 2.94; Ru(s) 0.43 0.24 -1.18; Al(s) -1.74 -0.17 0.12; Al(s) 0.85 -1.89 0.06; Al(s) -0.01 2.30 0.22; Al(s) 2.56 0.60 0.08; Al(s) 4.93 -0.98 0.14"}}, "run_times": ["a search for a fragment's poses with the learned potential PET-MAD (97 atoms): 922 s on 16 vCPUs (AMD EPYC).", "a search for a step's saddles with the learned potential PET-MAD (97 atoms): 1,216 s on 16 vCPUs (AMD EPYC).", "rev-vdW-DF2 search for a saddle and its ends in our DFT code, with the learned potential PET-MAD choosing the steps (97 atoms): 440 s on 16 vCPUs (AMD EPYC).", "rev-vdW-DF2 relaxation of a slab in our DFT code (84 atoms): 28 s on 16 vCPUs (AMD EPYC).", "rev-vdW-DF2 single point on a slab in our DFT code, with a search for lower electronic states, 3 runs (84 to 97 atoms): 19 to 233 s each on 16 vCPUs (AMD EPYC).", "r²SCAN+rVV10 single point on a slab in our DFT code, with a search for lower electronic states, 2 runs (84 to 97 atoms): 89 to 117 s each on 16 vCPUs (AMD EPYC).", "optB88-vdW single point on a slab in our DFT code, with a search for lower electronic states, 2 runs (84 to 97 atoms): 42 to 59 s each on 16 vCPUs (AMD EPYC).", "RPBE single point on a slab in our DFT code, with a search for lower electronic states, 2 runs (84 to 97 atoms): 21 to 52 s each on 16 vCPUs (AMD EPYC).", "searches for saddles and their ends with a learned potential, and not DFT (97 atoms): 21 s on one shared H100.", "rev-vdW-DF2 force constants of an adsorbate by finite differences in our DFT code, 3 runs (97 atoms): 456 to 569 s each on 16 vCPUs (AMD EPYC)."]}